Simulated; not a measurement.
{"formula": "Sm2Ti2O7", "space_group": "Fd-3m", "property": "quasiparticle band gap", "method": {"name": "G₀W₀ from r²SCAN with our DFT code's correction for the incomplete basis, without phonons or spin–orbit coupling", "program": "Our DFT code, with the basis correction from", "known_error": "In our tests on 28 compounds of Ti, V or Cr, G₀W₀ from r²SCAN with the basis correction and the self-energy's diagonal alone missed 9 measured band gaps by 0.3 eV on average (by 6% in the median) and by 0.9 at worst, and was too wide in 7 and too narrow in 2. It lay from 0.27 eV below to 2.61 eV above the 19 measured optical gaps, which excitons can lower, and differed from them by 32% in the median. Spin–orbit coupling was included in 24 of those tests."}, "notes": ["Excitons absorb light below this gap: by some tens of meV in a covalent semiconductor, by up to several tenths of an eV in an oxide, and by 1 to 4 eV where molecular ions or separate groups, such as NO₂⁻ or VO₄³⁻, hold them.", "The remaining notes are on the crystal's structure and ground state.", "A real form can lie above another if it is made at high pressure or temperature. DFT can also misrank two forms, as r²SCAN puts rutile above anatase, and hcp Co above bcc.", "Sm is calculated as trivalent, with its 4f electrons held in the core, so their moment and levels are left out. Its PAW file is pslibrary's, regenerated with an added f projector that was set by agreement with VASP.", "Sm's empty 4f level may really lie below the conduction band, and narrow the gap."], "caution": "Some of these results are doubtful; see the notes after them.", "structure": {"origin_choice": 2, "cell": {"a": 10.231}, "sites": [["Sm", "16c", 0, 0, 0], ["Ti", "16d", 0.5, 0.5, 0.5], ["O", "8a", 0.125, 0.125, 0.125], ["O", "48f", 0.4235, 0.125, 0.125]], "relaxed_in": "r²SCAN", "starting_structure": "a calculated one from the Materials Project"}, "values": {"band_gap_eV": 4.53, "gap_type": "indirect, but nearly direct", "valence_top_at": "X", "conduction_bottom_at": "Γ", "least_direct_gap_eV": 4.57, "least_direct_gap_at": "Γ", "numerical_error_eV": 0.25, "quasiparticle_weight_at_valence_top": 0.74, "quasiparticle_weight_at_conduction_bottom": 0.73, "gap_between_the_same_states_in_r²SCAN_eV": 3.28, "gap_between_the_same_states_with_bare_exchange_eV": 16.0}, "measured": ["Measured: band gap 3.5 eV.", "Measured: optical gap 3.8 eV (pyrochlore, powder, 298 K, direct, UV-visible absorption Tauc plot)."], "ground_state": {"method": "r²SCAN", "program": "our DFT code", "energy_above_hull_meV_per_atom": 28, "band_gap_eV": 3.29, "magnetic_order_without_4f_moments": "none"}, "notes_on_the_results": {"notes": ["Other k-points, in another valley or along a flat band, lie so near an edge in energy that whether the gap is direct is too close to tell. Taken at face value, the valence band is 0.04 eV lower at Γ than at X.", "On 16 k-points, with the screening and the empty bands cut off at 100 eV, G₀W₀'s gap is an unconverged 4.63 eV between the final edge states. Extrapolating the mesh, from 8 and 16 points, changes that by +0.02 eV. Our DFT code's own correction for the incomplete basis, taken from two further runs on that finer mesh, one without it and one with it and with the program's own choice of bands and screening cutoff, changes it by −0.12 eV. The numerical error is about ±0.25 eV, mostly from the basis. The basis's share of that error isn't measured for this crystal, but is taken as 40% of the correction, and at least 0.25 eV.", "The compact d levels of Ti converge very slowly with the basis in GW, so where they form a band edge, the gap rests on our DFT code's correction for that basis, and may be off by a few tenths of an eV. Its accuracy isn't established for Ti, where the error may be larger.", "The 4f electrons of Sm are held in the core, so this is the gap between the other bands, and any 4f level inside it is missed.", "As is usual, this G₀W₀ takes only the self-energy's diagonal, and linearises the quasiparticle equation. The weights Z are from the runs without the basis correction.", "Our DFT code gives the quasiparticle levels and their correction for the basis, and our own scripts extrapolate them in k-points and interpolate them onto a denser mesh of k-points.", "The remaining notes are on the crystal's structure and ground state.", "The crystal lies 28 meV per atom above another structure of this formula, one built by analogy with a form of Tm₂Ti₂O₇, in space group P2_1."]}, "run_times": {"this_property": ["Our DFT code, G₀W₀@r²SCAN quasiparticle energies with their ground state, 2 runs (22 atoms, 696 bands, 100 eV screening cutoff): 46 s (2×2×2 k-mesh) and 70 s (16 k-points) on 4 vCPUs (Intel Xeon).", "Our DFT code, r²SCAN single point with band energies (22 atoms, 4×4×4 k-mesh, bands at 1 k-point): 11 s on 4 vCPUs (Intel Xeon).", "Our DFT code, G₀W₀@r²SCAN quasiparticle energies without the basis correction, with their ground state (22 atoms, 16 k-points, 696 bands, 100 eV screening cutoff): 94 s on 4 vCPUs (Intel Xeon).", "Our DFT code, G₀W₀@r²SCAN quasiparticle energies with the basis correction, with their ground state (22 atoms, 16 k-points, 514 bands, 101 eV screening cutoff): 96 s on 4 vCPUs (Intel Xeon).", "Together these used 21 vCPU-minutes."]}}